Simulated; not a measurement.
{"formula": "Cu2Al2TeS3", "space_group": "C2", "property": "Pockels effect", "method": {"name": "r²SCAN perturbation theory for χ⁽²⁾, the Raman tensors, the Born charges and the vibrations at Γ, in a clamped cell at 0 K and at low optical frequency", "program": "The DFT code for χ⁽²⁾, the Raman tensors and the refractive indices for the vibrations, the Born charges and the clamped permittivity for the crystal's structure, with our own scripts for combining those by Veithen, Gonze and Ghosez's formula", "known_error": "In our tests on ten bulk crystals with gaps over 1.5 eV in r²SCAN, a main entry was typically 16% from the measured one and 0.6 to 1.3 times it, but three or four times off against films of AlN and GaN, and other entries were rougher."}, "notes": ["r is in Voigt's notation, with x along a, y along b and z normal to both. Symmetry gives the entries that aren't listed, and all change sign in the inverted crystal.", "Each largest value is over all polarisations of the light and directions of the field. The field's sense, which isn't given, is the one that makes r positive, and its parts' signs follow that.", "A field E changes the refractive index n by −n³rE/2.", "Copper's filled 3d levels lie too high in r²SCAN, which often makes the gap far too narrow, so the electrons' response may be several times too large.", "The electrons' and the ions' parts are given for the six largest entries only.", "The values leave out spin–orbit coupling.", "The remaining notes are on the crystal's structure and ground state.", "r²SCAN puts Cu's and Ag's filled d levels too high, so such a compound's gap is typically 0.6 to 1.1 eV too narrow, and can close."], "values": {"largest_r_pm_per_V": 1.49, "largest_n3r_pm_per_V": 26.3, "largest_n3r_over_the_permittivity_along_the_field_pm_per_V": 2.93, "of_the_largest_r": {"light_polarised": "at θ = 63° from z and φ = 54° from x", "field": "at θ = 47° from z and φ = 49° from x", "electrons_part_pm_per_V": 0.81, "ions_part_pm_per_V": 0.68, "clamped_permittivity_along_the_field": 8.98, "vibrations_that_give_most": [{"frequency_cm-1": 259, "part_pm_per_V": 0.34, "kinetic_energy": "80% on S and 14% on Cu"}, {"frequency_cm-1": 292, "part_pm_per_V": 0.24, "kinetic_energy": "43% on Al, 42% on S and 14% on Te"}]}, "r_pm_per_V": {"r22": 0.88, "r63": 0.84, "r52": 0.59, "r43": 0.57, "r61": 0.52, "r41": 0.5, "r32": 0.25, "r12": 0.11}, "electrons_parts_pm_per_V": {"r22": 0.83, "r63": 0.25, "r52": 0.24, "r43": -0.09, "r61": 0.7, "r41": 0.24}, "ions_parts_pm_per_V": {"r22": 0.05, "r63": 0.6, "r52": 0.35, "r43": 0.66, "r61": -0.18, "r41": 0.25}, "refractive_indices_for_light_polarised": {"at θ = 71° from z and φ = 180° from x": 2.595, "along b": 2.599, "at θ = 19° from z and φ = 0° from x": 2.611}}, "structure": {"cell": {"a": 12.073, "b": 5.477, "c": 5.485, "beta": 116.09}, "sites": [["Cu", "4c", 0.1373, 0, 0.8612], ["Al", "4c", 0.1321, 0.5441, 0.4006], ["Te", "2a", 0, 0.2658, 0], ["S", "2b", 0, 0.7727, 0.5], ["S", "4c", 0.25, 0.2785, 0.7402]], "relaxed_in": "r²SCAN", "starting_structure": "a calculated one from the Open Quantum Materials Database"}, "ground_state": {"method": "r²SCAN", "program": "dft", "energy_above_hull_meV_per_atom": 46, "magnetic_order": "none"}, "notes_on_the_results": {"notes": ["The electrons' response keeps r²SCAN's own gap, which is about 1.6 eV on its k-mesh, though a mesh can miss the band edges. The cell is clamped, as above its acoustic resonances, so the part that a piezoelectric strain adds is left out.", "The product n³r is largest for about the same light and field as r.", "The ratio of n³r to the clamped permittivity along the field is largest for about the same light and field as r.", "The structure was relaxed with older ones. The vibrations and the Born charges have the older ones too."]}, "run_times": {"this_property": ["r²SCAN DFPT Γ-point phonons, permittivity and Born charges with their ground state (8 atoms, 96 k-points, further k-points of its own for the field's response): 49 s on 16 vCPUs (AMD EPYC).", "r²SCAN DFPT Raman tensors and χ⁽²⁾ with their ground state (8 atoms, 5×5×5 k-mesh, further k-points of its own for the field's response): 4.5 min on 16 vCPUs (Intel Xeon).", "Together these used 84 vCPU-minutes."]}}